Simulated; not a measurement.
{"formula": "Ba2Pd4Ge3Bi", "space_group": "P-4m2", "property": "relaxed structure and formation energy", "method": {"name": "r²SCAN", "program": "dft", "known_error": "On alloys and other crystals with few anions or none in our tests, it missed measured formation enthalpies by 0.05 eV per atom and volumes by 1.5% on average. Its competing phases and elements may have used any of our builds. Put on one zero, their energies agreed within 0.13 meV per atom in nine of ten, but about one magnetic run in fifty ended in another state."}, "notes": ["A learned potential took the relaxation's first steps, and DFT finished it. No distortion of lower symmetry was looked for, except any that an order of spins or orbitals brings, so the crystal may be unstable against one.", "The values with spin–orbit coupling rest on a further run, with no atom moved. All the others leave it out.", "The hull is built from a list of measured and predicted phases of these elements, in the same method. Most of those were relaxed by a learned potential and then loosely by DFT, which in a few left the potential's cell as it was.", "In our tests the cohesive energies of 22 transition metals missed by 0.4 eV per atom on average, and a compound carries its elements' errors in proportion.", "Without spin–orbit coupling, which lowers free atoms of Tl, Pb, Bi and Po, the cohesive energy is too high.", "The states at the Fermi level are averaged over about 0.1 eV.", "A label such as Pd1 counts that element's sites, in the structure's order.", "Our list of phases has no other structure of this formula, so none was compared."], "values": {"formation_energy_eV_per_atom": -0.655, "energy_above_hull_meV_per_atom": 79, "cohesive_energy_eV_per_atom": 4.09, "band_gap_eV": 0.0, "states_at_fermi_level_per_eV_per_atom": 0.51, "unenhanced_sommerfeld_coefficient_mJ_per_K2_per_mol_of_atoms": 1.2, "density_g_per_cm3": 8.36, "volume_Å3_per_atom": 22.38, "magnetic_order": "none", "formation_energy_with_spin_orbit_eV_per_atom": -0.646, "band_gap_with_spin_orbit_eV": 0.0, "states_at_fermi_level_with_spin_orbit_per_eV_per_atom": 0.51, "dimensions_of_bonding": 3, "is_polar": false, "nearest_neighbours_Å": {"Pd–Ge": 2.57, "Pd–Bi": 2.77, "Ba–Pd": 3.43}, "neighbours": {"Ba": "8 Pd (4 at 3.43 and 4 at 3.48 Å), 7 Ge (2 at 3.53, 4 at 3.58 and 1 at 3.62 Å) and 2 Bi at 3.53 Å", "Pd1 and Pd2": "4 Ge at 2.57 Å, 4 Pd at 3.29 Å and 4 Ba at 3.43 Å", "Pd3": "3 Ge (1 at 2.57 and 2 at 2.77 Å), 2 Bi at 2.77 Å and 4 Ba at 3.48 Å", "Ge1": "4 Pd at 2.77 Å, 4 Bi at 3.29 Å and 4 Ba at 3.53 Å [distorted cuboctahedron]", "Ge2": "5 Pd at 2.57 Å and 5 Ba (4 at 3.58 and 1 at 3.62 Å)", "Bi": "4 Pd at 2.77 Å, 4 Ge at 3.29 Å and 4 Ba at 3.53 Å [distorted cuboctahedron]"}, "shortest_distances_of_other_pairs_Å": {"Ge–Ge": 3.96}, "lowest_mixture_of_other_formulas": [{"formula": "BaPd2Ge2", "space_group": "Cmcm", "share_of_atoms": 0.5, "formation_energy_eV_per_atom": -0.717, "structure_is_from": "Alexandria"}, {"formula": "Pd2Ge", "space_group": "P-62m", "share_of_atoms": 0.3, "formation_energy_eV_per_atom": -0.522, "structure_is_from": "the Materials Project"}, {"formula": "Ba5Bi4", "space_group": "Cmce", "share_of_atoms": 0.129, "formation_energy_eV_per_atom": -1.181, "structure_is_by_analogy": true}, {"formula": "Ba2Bi3", "space_group": "Immm", "share_of_atoms": 0.071, "formation_energy_eV_per_atom": -0.936, "structure_is_from": "the Materials Project"}], "energy_above_that_mixture_meV_per_atom": 79}, "structure": {"cell": {"a": 4.651, "c": 10.345}, "sites": [["Ba", "2g", 0, 0.5, 0.2433], ["Pd", "1a", 0, 0, 0], ["Pd", "1b", 0.5, 0.5, 0], ["Pd", "2g", 0, 0.5, 0.6455], ["Ge", "1c", 0.5, 0.5, 0.5], ["Ge", "2g", 0, 0.5, 0.8937], ["Bi", "1d", 0, 0, 0.5]], "relaxed_in": "r²SCAN", "before_relaxation": {"source": "a calculated one from the Alexandria database", "space_group": "P-4m2", "cell": {"a": 4.639, "c": 10.652}, "sites": [["Ba", "2g", 0, 0.5, 0.2421], ["Pd", "1a", 0, 0, 0], ["Pd", "1b", 0.5, 0.5, 0], ["Pd", "2g", 0, 0.5, 0.6471], ["Ge", "1c", 0.5, 0.5, 0.5], ["Ge", "2g", 0, 0.5, 0.8911], ["Bi", "1d", 0, 0, 0.5]]}}, "notes_on_the_results": {"notes": ["The formation energy is relative to bcc Ba, fcc Pd (ferromagnetic in r²SCAN, unlike the real metal; the moments lower that metal by about 10 meV per Pd atom), diamond Ge and rhombohedral Bi.", "No lower state came from starting with parallel or opposed spins."]}, "run_times": {"relaxation_and_ground_state": ["The learned potential PET-MAD, first guess at the structure, which DFT may not use (10 atoms): 17 s on 4 vCPUs (AMD EPYC).", "r²SCAN single point, 10 runs: from 14 s (10 atoms, 144 k-points, spin-polarised, light settings) to 48 s (20 atoms, 72 k-points, spin-polarised, light settings) on 4 vCPUs (AMD EPYC), summing to 5.2 min.", "r²SCAN single point (20 atoms, 72 k-points, spin-polarised, light settings): 30 s on 16 vCPUs (AMD EPYC).", "r²SCAN relaxation (10 atoms, 192 k-points, 5 steps): 14 s on 16 vCPUs (AMD EPYC).", "r²SCAN single point with band energies (10 atoms, 196 k-points, bands at 121 k-points): 12 s on 16 vCPUs (AMD EPYC).", "r²SCAN single point with density of states (10 atoms, 147 k-points, 1,176-point k-mesh for the density of states): 18 s on 16 vCPUs (AMD EPYC).", "r²SCAN+SOC single point with density of states (10 atoms, 147 k-points, 1,176-point k-mesh for the density of states): 49 s on 16 vCPUs (AMD EPYC).", "Together these used 55 vCPU-minutes."]}}